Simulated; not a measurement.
{"defect": "a vacancy of O", "place": "5.3 Å into the amorphous Al₂O₃ from interface 2, monolayer MoS₂ over amorphous Al₂O₃", "stack": "amorphous Al₂O₃ on monolayer MoS₂", "series": ["the O vacancy in a stack of amorphous Al₂O₃ on monolayer MoS₂, by its depth at interface 2, monolayer MoS₂ over amorphous Al₂O₃"], "model": "The clean cell has 210 atoms and is 12.7 × 11.0 Å in the plane. It repeats 6 Å of monolayer MoS₂ and 13 Å of amorphous Al₂O₃, with no vacuum. The periodic stack alternates unstrained monolayer MoS₂ with amorphous Al₂O₃, whose outermost O atoms are 11 Å apart, across van der Waals gaps. The oxide's faces have 2.9 hydroxyl groups per nm². The oxide was melted and quenched alone, between flat walls, on the learned potential NEP89, and then annealed on the learned potential PET-MAD, while a restraint kept the film from polarising along the normal. This one was chosen from 8 that r²SCAN+rVV10 relaxed, by their energies, gaps, built-in fields and odd coordinations. r²SCAN+rVV10 aged it by keeping whichever of 168 local disturbances lowered it, and relaxed its atoms and its period. It is one model of many possible local structures. The disorder of so small a cell leaves a built-in field of about 0.4 V/nm in the film, in HSE06, which shifts its levels with depth.", "method": "Plane-wave PAW DFT in our DFT code, with waves that fade out about a cutoff of 510 eV and end at 561, the one k-point (¼, ¼, ¼) and 0.01 eV of Gaussian smearing. The meta-GGA r²SCAN and the screened hybrid HSE06 each relaxed all the atoms, at a fixed lattice. In this stack r²SCAN has rVV10 and HSE06 has D3(BJ), and the others have no dispersion. In the model that corrects for periodic images, the sheet has its bulk crystal's permittivities over one layer's spacing, and a further 0.6 Å of vacuum, with smoothed edges, parts it from the insulator on each side. That width was fitted to the far atoms' potentials in 58 charged states of such stacks with glasses, and in five with h-BN. The learned potential PET-MAD, which knows no charge, relaxed 92 starts near this site and proposed 13 forms. Rough neutral single points, and then the relaxed states' orbitals, suggested which charges could be stable with the Fermi level between about -0.9 and 3.7 eV on HSE06's scale below. No charge past ±4 was tried, nor past ±2 in a cell that differs from the clean one only by an O atom or an added H. r²SCAN relaxed the likeliest forms, and some that were built by rule, with the charge +2, +1 or 0. In each charge that it held, it also relaxed any new form among the lowest two that another learned potential found from those forms and 32 or more distortions. That search had two rounds, whose starts and forms are counted together, repeats included. The second had more and other distortions, and handed up to twice as many forms to r²SCAN. HSE06 relaxed the lowest of them and further starts, with the charge +2, +1 or 0. Each charge's lowest state was then solved again, in every functional, with a free spin and a search for lower electronic states. A charge counts only if it stays at the defect. Its periodic images are removed by this study's own solution of Komsa and Pasquarello's model, with a Gaussian charge and a fitted dipole between layers of calculated permittivity, lined up at the far atoms. As a check, HSE06 relaxed each state again in a cell of twice the area, without that search. A layer's band edges are calculated apart, in the same functional on a k-mesh, and lined up by the potential at its inner atoms. They are the bulk material's, and lack a thin layer's confinement, though a monolayer's are those of the lone sheet. A crystal's have r²SCAN's shift from spin–orbit coupling, which nothing else has, and a glass's lie in the tails of its bands. No energy has vibrations or temperature.", "known_errors": "Against 10 measured levels of dangling bonds at Si and SiC under SiO₂, HSE06 was 0.58 eV off on average (28% of the gap). That failed our check, as it did no better between like cases than predicting no change. On Si its +1/0 levels were on average 0.31 eV too low (28%), and its 0/−1 levels 0.13 eV too high (12%). On SiC those of a C adatom over a second-layer C, which may not be the measured centre, were 2.01 eV too high (62%). Against 46 measured levels of main-group defects in bulk crystals, placed in the middle of such stacks' channels, HSE06 gave a value for 43, and was 0.13 eV off on average (7% of the gap). That missed our marks, but beat predicting no change between like cases. Against 24 measured levels of transition metals placed likewise, HSE06 was 0.18 eV off on average (13% of the gap). That passed our check. Against 9 measured levels in insulators, which are less surely assigned, HSE06 gave a value for 7, and was 0.54 eV off on average (8% of the insulator's calculated gap), mostly too low. That missed our marks, but beat predicting no change between like cases. Against 36 measured valence offsets at insulators, HSE06 was 0.73 eV off on average (36% of their size), mostly too low. That missed our marks, but beat predicting no change between like cases. HSE06's isotropic hyperfine couplings were a median of 22% from 9 measured ones. That missed our marks, but beat predicting no change between like cases. This stack's HSE06 barrier for holes from MoS₂ into amorphous Al₂O₃, as a mean over its interfaces, is 2.48 eV (75%) under one laboratory's measurement, which was probably on sapphire. A 4×4 k-mesh moved r²SCAN's formation energies of seven defects by up to 0.03 eV (about 1%) in a stack on Si that is 12 Å wide, and a Si vacancy's by 0.18 eV (about 5%) in one of 11 Å. The search for forms had one round unless the method says two, and it can miss a lower one, above all in a glass. After one round, a harder search put some charge over 0.1 eV lower in r²SCAN in 18 of 70 random defects, by 0.55 eV on average (19% of those formation energies) and up to 1.3. After two, a third round did so in 8 of 50 others, by 0.47 eV on average (23% of those formation energies) and up to 1.0. A state with fewer than two unpaired electrons had our DFT code's light search for lower electronic states, and its standard one lowered none of 180 such states. In 139 defects, VASP's r²SCAN levels on the same structures differed by 0.02 eV on average (0.8% of the first layer's HSE06 gap).", "notes": ["In r²SCAN charge +2 lies 0.20 eV lower, by its relaxation alone, once the defect has moved to a site nearby, which isn't counted here.", "A cell of twice the area moves HSE06's energy of charge +2 by -0.29 eV, so the values aren't converged to better than that.", "In a cell of twice the area, charge +2 relaxed to other bonds, which is part of its change there.", "No vacancy was annealed. An ionic glass can close up around an ionised one, so charge +2 may reach lower forms, which would raise its levels. In two bulk cells of amorphous IGZO, anneals gained 0.5 to 0.9 eV, though much of that may have been the glass's own ageing.", "The defect may have further levels in its own layer's wider gap, since a charge whose orbital lies in the bands of monolayer MoS₂ can't be kept on it here.", "At a level outside the gap of monolayer MoS₂, one of the two charges would in time give its carrier to those bands. It stays at the defect here, since this thin cell's gap is wider or its own atoms hold it."], "conventions": "Edges, levels and orbitals count from each functional's own valence edge of monolayer MoS₂, where that layer comes nearest to the defect. A formation energy has the Fermi level there, and exchanges atoms with O₂ molecules. Atoms keep their numbers in the clean stack. The near atoms' places count from the defect's centre, with z across the layers. Each is at its periodic image nearest that, so a bond may cross the cell's edge. An IAO charge is an atom's charge in our DFT code's intrinsic atomic orbitals. A distortion leaves out any shift of the whole sheet against the film.", "the_site_in_the_clean_stack_in_HSE06": {"atoms": [{"atom": "O176", "bonds_angstrom": ["Al 1.788", "Al 1.796", "Al 1.800"], "bond_angles_degrees": [111.4, 120.1, 124.0], "iao_charge": -0.9}], "distances_between_its_neighbours_angstrom": [2.97, 3.11, 3.17]}, "band_edges_eV": {"HSE06": {"monolayer MoS₂": {"valence": 0.0, "conduction": 2.12}, "amorphous Al₂O₃": {"valence": -0.89, "conduction": 4.55}}, "HISS": {"monolayer MoS₂": {"valence": 0.0, "conduction": 2.14}, "amorphous Al₂O₃": {"valence": -1.41, "conduction": 5.09}}, "TASK": {"monolayer MoS₂": {"valence": 0.0, "conduction": 1.76}, "amorphous Al₂O₃": {"valence": -0.36, "conduction": 5.76}}, "r²SCAN": {"monolayer MoS₂": {"valence": 0.0, "conduction": 1.73}, "amorphous Al₂O₃": {"valence": -0.39, "conduction": 3.9}}}, "lowest held charges as the Fermi level rises through the gap of monolayer MoS₂": {"HSE06": ["+2"], "HISS": ["+2"], "TASK": ["+2"], "r²SCAN": ["+2"]}, "charge_transition_levels": [{"charges": "+2/+1", "eV": {"HSE06": 3.42, "HISS": 3.72, "TASK": 3.57, "r²SCAN": 3.03}, "against monolayer MoS₂": {"over the conduction edge": ["HSE06", "HISS", "TASK", "r²SCAN"]}, "in_HSE06": {"both_charges_can_be_the_lowest": false, "mass_weighted_distortion_angstrom_root_u": 6.3, "note": "The two charges differ in their bonds, so the distortion and any relaxation energy include that rebonding, which may have a barrier.", "from the edges of monolayer MoS₂, eV": {"over_valence": 3.42, "under_conduction": -1.3}, "from the edges of amorphous Al₂O₃, eV": {"over_valence": 4.3, "under_conduction": 1.13}, "at the fixed atoms of charge +1": {"vertical_level_eV": 0.55, "relaxation_energy_eV": 2.87}, "eV in a cell of twice the area": 3.71}}, {"charges": "+2/0", "eV": {"HSE06": 2.77, "HISS": 3.06, "TASK": 2.8, "r²SCAN": 2.44}, "against monolayer MoS₂": {"over the conduction edge": ["HSE06", "HISS", "TASK", "r²SCAN"]}, "in_HSE06": {"both_charges_can_be_the_lowest": true, "mass_weighted_distortion_angstrom_root_u": 11.0, "note": "The two charges differ in their bonds, so the distortion and any relaxation energy include that rebonding, which may have a barrier.", "from the edges of monolayer MoS₂, eV": {"over_valence": 2.77, "under_conduction": -0.65}, "from the edges of amorphous Al₂O₃, eV": {"over_valence": 3.66, "under_conduction": 1.78}, "eV in a cell of twice the area": 2.91}}, {"charges": "+1/0", "eV": {"HSE06": 2.12, "HISS": 2.4, "TASK": 2.03, "r²SCAN": 1.85}, "against monolayer MoS₂": {"in the gap": ["HSE06"], "over the conduction edge": ["HISS", "TASK", "r²SCAN"]}, "in_HSE06": {"both_charges_can_be_the_lowest": false, "mass_weighted_distortion_angstrom_root_u": 7.3, "note": "The two charges differ in their bonds, so the distortion and any relaxation energy include that rebonding, which may have a barrier.", "from the edges of monolayer MoS₂, eV": {"over_valence": 2.12, "under_conduction": 0.0}, "from the edges of amorphous Al₂O₃, eV": {"over_valence": 3.01, "under_conduction": 2.43}, "at the fixed atoms of charge 0": {"vertical_level_eV": 0.23, "relaxation_energy_eV": 1.9}, "eV in a cell of twice the area": 2.11}}], "U = E(q+1) + E(q−1) − 2E(q), in eV, by q": {"+1": {"HSE06": -1.29, "HISS": -1.31, "TASK": -1.54, "r²SCAN": -1.18}}, "charge_states": [{"charge": "+2", "formation_energy_eV": {"HSE06": 1.11, "HISS": 0.85, "r²SCAN": 1.98}, "in_HSE06": {"net_spin_moment_mu_B": 0, "atoms": [{"atom": "Al93", "bonds_angstrom": {"O195": 1.724, "O122": 1.751, "O130": 1.775, "O148": 1.795}, "bond_angles_degrees": [91.7, 100.9, 105.5, 109.4, 113.2, 134.2], "iao_charge": 1.33, "iao_charge_in_the_clean_stack": 1.31}, {"atom": "Al56", "bonds_angstrom": {"O170": 1.749, "O185": 1.758, "O165": 1.82, "O153": 1.864, "O195": 1.971}, "iao_charge": 1.32, "iao_charge_in_the_clean_stack": 1.31}, {"atom": "Al86", "bonds_angstrom": {"O201": 1.763, "O166": 1.765, "O142": 1.805, "O170": 1.848}, "bond_angles_degrees": [81.9, 91.7, 105.4, 106.0, 135.3, 140.9], "iao_charge": 1.4, "iao_charge_in_the_clean_stack": 1.36}, {"atom": "Al60", "bonds_angstrom": {"O154": 1.743, "O140": 1.744, "O115": 1.78, "O148": 1.842}, "bond_angles_degrees": [97.6, 100.4, 104.0, 109.9, 119.7, 126.2], "iao_charge": 1.36, "iao_charge_in_the_clean_stack": 1.33}, {"atom": "O195", "bonds_angstrom": {"Al93": 1.724, "Al59": 1.847, "Al56": 1.971}, "bond_angles_degrees": [94.3, 117.0, 141.5], "iao_charge": -0.9, "iao_charge_in_the_clean_stack": -0.92}, {"atom": "Al81", "bonds_angstrom": {"O197": 1.714, "O110": 1.789, "O165": 1.809, "O201": 1.82}, "bond_angles_degrees": [87.1, 98.8, 104.9, 106.4, 122.4, 126.3], "iao_charge": 1.37, "iao_charge_in_the_clean_stack": 1.34}, {"atom": "O170", "bonds_angstrom": {"Al56": 1.749, "Al100": 1.771, "Al86": 1.848}, "bond_angles_degrees": [99.4, 122.5, 136.3], "iao_charge": -0.89, "iao_charge_in_the_clean_stack": -0.89}, {"atom": "Al108", "bonds_angstrom": {"O178": 1.731, "O183": 1.771, "O137": 1.845, "O184": 1.852, "O116": 1.904}, "iao_charge": 1.3, "iao_charge_in_the_clean_stack": 1.26}], "distances_across_the_defect_angstrom": {"Al93–Al56": 3.15, "Al56–Al86": 3.34, "Al93–Al86": 3.69}, "new_bonds_angstrom": {"Al49–O129": 2.14, "Al56–O195": 1.97, "Al58–O141": 2.06, "Al86–O170": 1.85, "Al99–O135": 1.99}, "broken_bonds_angstrom": {"Al60–O195": 3.01, "Al81–O170": 2.75, "Al108–O135": 2.5}, "largest_move_of_a_host_atom_angstrom": {"within 5 Å": 1.22, "beyond": 0.51}, "included_correction_for_periodic_images_eV": 0.48, "near_atoms_angstrom": {"O170": [-0.39, 0.93, 0.9], "Al56": [-1.45, 0.96, -0.49], "Al93": [1.44, 0.07, -1.39], "O195": [0.18, 1.22, -1.58], "Al86": [0.24, -0.34, 2.08], "O130": [2.44, -0.45, -0.02], "O153": [-1.84, -0.48, -1.6], "Al100": [0.77, 2.23, 1.24], "O122": [0.94, -1.33, -2.32], "O166": [1.55, 0.83, 2.26], "O142": [1.05, -1.95, 1.91], "Al54": [-0.77, -1.72, -2.28], "O165": [-2.91, 0.51, 0.49], "O201": [-1.39, -0.68, 2.66], "O196": [-0.79, -2.97, -1.08], "O112": [2.48, 2.29, 0.38], "O185": [-2.15, 2.03, -1.7], "Al81": [-2.72, 0.51, 2.29], "O148": [2.82, 0.95, -2.13], "Al59": [-0.69, 2.22, -2.88], "Al60": [2.2, 1.42, -3.8], "O184": [3.64, -1.48, -2.51], "O115": [0.63, 2.17, -4.17], "O110": [-3.88, -0.8, 2.68], "O154": [2.06, -0.19, -4.46], "O197": [-3.2, 1.83, 3.26], "O140": [3.49, 2.46, -4.34], "Al108": [4.8, -2.32, -3.69], "O137": [3.57, -2.14, -5.05], "O116": [5.62, -3.14, -2.18], "O178": [5.8, -1.02, -4.24], "O183": [5.38, -3.73, -4.59]}}, "change of HSE06's formation energy in a cell of twice the area, eV": -0.29}, {"charge": "+1", "formation_energy_eV": {"HSE06": 4.52, "HISS": 4.57, "r²SCAN": 5.01}, "in_HSE06": {"net_spin_moment_mu_B": 1, "atoms": [{"atom": "Al93", "bonds_angstrom": {"O195": 1.758, "O122": 1.782, "O130": 1.796, "O148": 1.906}, "bond_angles_degrees": [82.4, 84.1, 102.1, 107.4, 109.3, 150.2], "iao_charge": 1.11, "iao_charge_in_the_clean_stack": 1.31}, {"atom": "Al56", "bonds_angstrom": {"O185": 1.751, "O170": 1.762, "O165": 1.763, "O153": 1.869}, "bond_angles_degrees": [85.6, 90.1, 91.8, 106.7, 124.7, 147.3], "iao_charge": 1.22, "iao_charge_in_the_clean_stack": 1.31}, {"atom": "Al86", "bonds_angstrom": {"O166": 1.753, "O201": 1.761, "O142": 1.821, "O170": 2.067}, "bond_angles_degrees": [80.1, 83.0, 103.1, 103.2, 137.8, 164.9], "iao_charge": 1.28, "iao_charge_in_the_clean_stack": 1.36}, {"atom": "Al81", "bonds_angstrom": {"O197": 1.722, "O201": 1.825, "O165": 1.827, "O110": 1.831}, "bond_angles_degrees": [84.9, 93.2, 100.7, 104.5, 122.7, 131.8], "iao_charge": 1.36, "iao_charge_in_the_clean_stack": 1.34}, {"atom": "O170", "bonds_angstrom": {"Al56": 1.762, "Al100": 1.769, "Al86": 2.067}, "bond_angles_degrees": [92.1, 103.9, 122.7], "iao_charge": -0.87, "iao_charge_in_the_clean_stack": -0.89}], "distances_across_the_defect_angstrom": {"Al56–Al86": 3.02, "Al93–Al56": 3.17, "Al93–Al86": 3.35}, "new_bonds_angstrom": {"Al58–O141": 2.08, "Al86–O170": 2.07, "Al99–O135": 2.08}, "broken_bonds_angstrom": {"Al81–O170": 2.3}, "largest_move_of_a_host_atom_angstrom": {"within 5 Å": 0.56, "beyond": 0.49}, "hirshfeld_spins": {"Al93": 0.23, "Al86": 0.17, "Al56": 0.14, "O170": 0.1}, "hyperfine_couplings_MHz": [{"atom": "Al93", "isotope": "Al-27", "isotropic": 184.6, "principal_values": [167.9, 168.3, 217.5]}, {"atom": "Al86", "isotope": "Al-27", "isotropic": 121.3, "principal_values": [111.1, 111.5, 141.5]}, {"atom": "O170", "isotope": "O-17", "isotropic": -71.6, "principal_values": [-102.4, -56.5, -55.8]}, {"atom": "Al56", "isotope": "Al-27", "isotropic": 62.7, "principal_values": [55.1, 55.8, 77.1]}], "localised_orbitals": [{"eV": 1.32, "spin": "up", "filling": 1.0, "share_on_the_near_atoms": 0.93, "largest_shares": {"Al93": 0.23, "Al86": 0.16, "Al56": 0.12, "O170": 0.11}}], "included_correction_for_periodic_images_eV": 0.12, "near_atoms_angstrom": {"Al56": [-1.53, 0.86, -0.33], "Al86": [0.2, -0.36, 1.82], "Al93": [1.38, 0.05, -1.29], "O170": [-0.78, 1.34, 1.19], "O153": [-1.81, -0.49, -1.59], "O130": [2.53, -0.48, -0.01], "O195": [0.55, 1.33, -2.16], "O166": [1.47, 0.82, 2.05], "Al100": [0.7, 2.3, 1.27], "O122": [0.96, -1.39, -2.25], "O142": [1.09, -1.95, 1.91], "Al54": [-0.76, -1.74, -2.25], "O201": [-1.37, -0.75, 2.53], "O165": [-3.03, 0.43, 0.48], "O185": [-1.96, 1.97, -1.62], "O196": [-0.82, -3.04, -1.1], "O112": [2.48, 2.34, 0.37], "Al81": [-2.64, 0.53, 2.26], "O148": [2.92, 0.88, -2.05], "O110": [-3.83, -0.79, 2.7], "O197": [-3.21, 1.81, 3.27]}}, "change of HSE06's formation energy in a cell of twice the area, eV": 0.01}, {"charge": "0", "formation_energy_eV": {"HSE06": 6.65, "HISS": 6.97, "r²SCAN": 6.86}, "in_HSE06": {"net_spin_moment_mu_B": 0, "atoms": [{"atom": "Al93", "bonds_angstrom": {"O195": 1.771, "O122": 1.812, "O130": 1.829, "O148": 2.081}, "bond_angles_degrees": [76.4, 78.8, 97.2, 97.8, 102.5, 150.0], "iao_charge": 0.97, "iao_charge_in_the_clean_stack": 1.31}, {"atom": "Al56", "bonds_angstrom": {"O185": 1.787, "O165": 1.793, "O170": 1.841, "O153": 1.982, "Al86": 2.818}, "iao_charge": 1.04, "iao_charge_in_the_clean_stack": 1.31}, {"atom": "Al86", "bonds_angstrom": {"O201": 1.759, "O166": 1.76, "O142": 1.8, "Al56": 2.818}, "bond_angles_degrees": [80.4, 101.7, 103.8, 106.2, 123.5, 142.4], "iao_charge": 1.15, "iao_charge_in_the_clean_stack": 1.36}], "distances_across_the_defect_angstrom": {"Al56–Al86": 2.82, "Al93–Al56": 2.86, "Al93–Al86": 2.92}, "largest_move_of_a_host_atom_angstrom": {"within 5 Å": 0.2, "beyond": 0.35}, "localised_orbitals": [{"eV": 0.89, "spin": "both", "filling": 1.0, "share_on_the_near_atoms": 0.93, "largest_shares": {"Al93": 0.21, "Al86": 0.18, "Al56": 0.17, "O170": 0.1}}], "included_correction_for_periodic_images_eV": 0.0, "near_atoms_angstrom": {"Al93": [1.2, 0.18, -1.11], "Al86": [0.26, -0.45, 1.58], "Al56": [-1.44, 0.86, -0.24], "O170": [-1.12, 1.7, 1.37], "O153": [-1.88, -0.5, -1.61], "O130": [2.51, -0.48, -0.01], "O166": [1.38, 0.83, 2.02], "O122": [0.86, -1.22, -2.2], "O195": [0.59, 1.46, -2.18], "Al100": [0.53, 2.3, 1.36], "O201": [-1.28, -0.71, 2.38], "O142": [1.15, -2.0, 1.84], "Al54": [-0.82, -1.73, -2.26], "O165": [-3.04, 0.42, 0.45], "O185": [-1.89, 1.97, -1.56], "O196": [-0.8, -3.05, -1.13], "O112": [2.46, 2.34, 0.33], "O148": [2.91, 0.88, -2.06]}}, "change of HSE06's formation energy in a cell of twice the area, eV": 0.0}], "to_add_to_HSE06's_formation_energies_eV": {"with O from amorphous Al₂O₃ that is in equilibrium with the element Al": -5.04}, "agreement_of_the_functionals": {"formation_energies_of_one_sign": "3 of 3"}, "run_times": ["r²SCAN relaxation in our DFT code, 7 runs (209 to 210 atoms): 71 to 428 s each on 16 vCPUs (AMD EPYC, Intel Xeon).", "search of the defect's forms with the learned potential PET-MAD, 2 runs (209 atoms): 263 to 652 s each on 16 vCPUs (AMD EPYC).", "r²SCAN single point with a search for lower states in our DFT code (210 atoms): 210 s on 16 vCPUs (AMD EPYC).", "r²SCAN rough single points on the proposed forms in our DFT code, 4 runs (209 atoms): 46 to 104 s each on 16 vCPUs (AMD EPYC 9755, Intel Xeon 6975P-C).", "r²SCAN relaxation in our DFT code, 5 runs (209 to 210 atoms): 14 to 22 s each on one H100.", "relaxations with a learned potential, and not DFT, 6 runs (209 atoms): 9 to 19 s each on one shared H100.", "r²SCAN single point with a search for lower states in our DFT code, 3 runs (209 atoms): 12 to 19 s each on one H100.", "HSE06 relaxation in our DFT code (210 atoms): 489 s on 16 vCPUs (AMD EPYC).", "HSE06 single point with a search for lower states in our DFT code (210 atoms): 40 s on one H200.", "HSE06 relaxation in our DFT code, 6 runs (209 to 419 atoms): 17 to 72 s each on one H100.", "HSE06 single point with a search for lower states in our DFT code, 5 runs (209 atoms): 32 to 54 s each on one H100.", "HISS single point with a search for lower states in our DFT code, 3 runs (209 atoms): 52 to 56 s each on one H100.", "HISS single point with a search for lower states in our DFT code (210 atoms): 93 s on one H200.", "TASK single point with a search for lower states in our DFT code, 3 runs (209 atoms): 12 to 18 s each on one H100.", "TASK single point with a search for lower states in our DFT code (210 atoms): 315 s on 16 vCPUs (AMD EPYC).", "HSE06 relaxation in our DFT code (420 atoms): 94 s on one H200."]}